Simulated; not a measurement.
{"material": "amorphous La₀.₇Mg₀.₃O₁.₃₅ on 4H-SiC", "family": "amorphous insulators on GaN and silicon carbide", "design": {"channel": "4H-SiC", "host": "La", "guest": "Mg", "share": 0.3, "nitrogen": 0}, "what": "one cell of amorphous La₀.₇Mg₀.₃O₁.₃₅", "formula": "La30Mg13O58", "method": "Quenched from the melt with the learned potential PET-MAD, which also gave the vibrations, and relaxed with its cell in r²SCAN (our DFT code). The gap with vibrations is from one snapshot, so its difference from the gap at rest is noisy. A gap is at Γ. It passes over one filled level for every 20 anions, and up to as many empty ones that are spread over fewer than ten atoms. The optical permittivity is from r²SCAN in VASP.", "check_against_measurements": {"summary": "Barriers for holes were compared with 18 photoemission values from three groups, mostly of simple oxides on GaN. A change of insulator within one group's values was 0.63 eV off, against 1.03 eV for predicting no change, but among the metal oxides alone it was hardly better than predicting no change. Barriers for electrons failed the same check (1.6 eV off, no better than no change), and oxynitrides, the interface's own dipole and the other properties are unchecked.", "properties": {"barrier for holes": {"bar": "missed, with an error in a change of 0.63 eV, where 0.5 was allowed and predicting no change gives 1.03", "least_change_taken_as_resolved": "0.65 eV"}}, "failed": {"barrier for electrons": "an error in a change of 1.63 eV, against a bar of 0.50 and 1.60 for predicting no change"}}, "known_limit": "Against 12 measured cases on GaN and SiC, ten of this method's conduction edges were within about 0.8 eV, as often high as low. MgO's was about 3 eV too low, and that of an oxide of Al and Ti 1.5 eV too high. So a change in the barrier for electrons between insulators was no better than predicting none.", "caveats": ["By our own rule, a cell is partly crystallised if its cations' strongest Bragg peak is over half a perfect crystal's. Glassy ones have 0.15 to 0.4 of it, and some lie between.", "The hybrid's gaps of these glasses can miss those of real films by about 2 eV either way. Silica's is 9.9 eV against a measured 8.9 (Afanas'ev and Stesmans, 2000), and MgO's barriers on GaN are 2.3 eV for holes and 0.1 for electrons, against a measured 1.2 and 2.8 (Supardan and colleagues, 2019)."], "quench_ps": 13.8, "partly_crystallised": false, "density_g_cm3": 5.117, "optical_permittivity_zz": 3.677, "gap_ev": {"r2scan": 3.329, "hse06": 4.296, "dielectric_dependent_pbe0": 5.216, "dielectric_dependent_pbe0_with_vibrations": 5.048}, "cations": {"La": {"anions_around": 6.1, "median_bond_angstrom": 2.452}, "Mg": {"anions_around": 4.231, "median_bond_angstrom": 1.99}}, "largest_force_left_ev_angstrom": 0.026, "structure_from_learned_potential": {"lattice_angstrom": [[12.085, 0.0, 0.0], [0.0, 12.085, 0.0], [0.0, 0.0, 12.085]], "sites_fractional": [["O", 0.1779, 0.4521, 0.256], ["La", 0.4053, 0.5092, 0.2507], ["La", 0.0433, 0.4411, 0.0972], ["O", 0.7927, 0.4356, 0.2288], ["La", 0.8214, 0.6047, 0.6432], ["O", 0.0232, 0.5464, 0.9299], ["O", 0.6111, 0.2039, 0.1751], ["La", 0.4183, 0.1938, 0.7957], ["O", 0.7491, 0.0011, 0.5425], ["O", 0.8475, 0.415, 0.7653], ["La", 0.6634, 0.0973, 0.9302], ["O", 0.8465, 0.773, 0.7715], ["O", 0.1507, 0.6216, 0.4393], ["O", 0.2649, 0.1876, 0.3445], ["Mg", 0.1695, 0.6105, 0.2795], ["La", 0.3691, 0.9448, 0.598], ["O", 0.0529, 0.1164, 0.921], ["O", 0.0922, 0.8139, 0.8972], ["La", 0.7944, 0.3362, 0.3945], ["O", 0.009, 0.5962, 0.6568], ["O", 0.3293, 0.0154, 0.7759], ["La", 0.4428, 0.8334, 0.256], ["O", 0.3818, 0.3946, 0.4301], ["Mg", 0.7642, 0.7266, 0.9009], ["O", 0.4343, 0.1112, 0.4959], ["O", 0.2112, 0.0711, 0.5632], ["O", 0.5166, 0.3087, 0.6522], ["O", 0.0103, 0.9571, 0.7009], ["O", 0.9544, 0.9451, 0.2503], ["O", 0.6244, 0.8068, 0.8974], ["La", 0.7611, 0.8818, 0.3705], ["Mg", 0.8709, 0.4994, 0.9019], ["La", 0.5246, 0.628, 0.9826], ["O", 0.5913, 0.2756, 0.9071], ["O", 0.0906, 0.2404, 0.1433], ["O", 0.5677, 0.4867, 0.1181], ["O", 0.7922, 0.2366, 0.5783], ["La", 0.3767, 0.6488, 0.7234], ["O", 0.3749, 0.6163, 0.5335], ["La", 0.6869, 0.6032, 0.2442], ["Mg", 0.6683, 0.8574, 0.0718], ["O", 0.3232, 0.1933, 0.9575], ["O", 0.8171, 0.1499, 0.0332], ["O", 0.3463, 0.56, 0.0628], ["La", 0.0855, 0.7629, 0.7068], ["La", 0.9048, 0.2289, 0.8735], ["O", 0.3311, 0.8822, 0.4145], ["Mg", 0.5818, 0.0476, 0.1776], ["La", 0.6991, 0.344, 0.0866], ["La", 0.9358, 0.1194, 0.1936], ["O", 0.8312, 0.7224, 0.2854], ["La", 0.9508, 0.784, 0.16], ["Mg", 0.897, 0.3434, 0.6332], ["O", 0.8971, 0.1747, 0.3717], ["La", 0.9176, 0.0928, 0.5608], ["O", 0.5049, 0.8096, 0.6736], ["O", 0.0876, 0.6485, 0.1475], ["La", 0.3705, 0.3792, 0.9941], ["Mg", 0.2698, 0.5068, 0.4815], ["O", 0.8071, 0.0544, 0.8081], ["O", 0.4471, 0.0307, 0.266], ["O", 0.59, 0.7894, 0.3628], ["O", 0.3718, 0.7401, 0.9039], ["La", 0.6119, 0.156, 0.5722], ["La", 0.5597, 0.6805, 0.512], ["O", 0.7003, 0.9475, 0.2091], ["O", 0.9987, 0.2288, 0.6906], ["La", 0.1925, 0.6658, 0.9768], ["O", 0.6325, 0.5213, 0.6062], ["La", 0.2707, 0.2541, 0.5305], ["La", 0.9404, 0.9323, 0.8847], ["Mg", 0.2718, 0.7332, 0.4607], ["La", 0.6252, 0.4201, 0.7723], ["La", 0.6986, 0.8872, 0.6964], ["La", 0.4662, 0.229, 0.3063], ["O", 0.2533, 0.2639, 0.7292], ["O", 0.88, 0.3732, 0.0018], ["O", 0.5532, 0.9779, 0.0333], ["Mg", 0.3222, 0.042, 0.3788], ["La", 0.1241, 0.4373, 0.7702], ["O", 0.7237, 0.5706, 0.9003], ["O", 0.8986, 0.4547, 0.5139], ["La", 0.1513, 0.0901, 0.7454], ["O", 0.2088, 0.6029, 0.7899], ["O", 0.6103, 0.2897, 0.4287], ["O", 0.5643, 0.0472, 0.7552], ["O", 0.7374, 0.7533, 0.5549], ["La", 0.4546, 0.9044, 0.8786], ["Mg", 0.5335, 0.4166, 0.5031], ["O", 0.253, 0.7879, 0.626], ["O", 0.8251, 0.8224, 0.0172], ["O", 0.5772, 0.7337, 0.1343], ["Mg", 0.0477, 0.5239, 0.5167], ["O", 0.3636, 0.332, 0.1769], ["O", 0.5708, 0.5346, 0.3756], ["Mg", 0.1667, 0.2091, 0.0001], ["Mg", 0.2125, 0.2952, 0.2403], ["O", 0.1731, 0.3733, 0.9598], ["O", 0.3211, 0.6792, 0.2952], ["O", 0.1649, 0.4231, 0.5713], ["O", 0.4646, 0.5003, 0.841]]}, "structure_after_r2scan": {"lattice_angstrom": [[11.721, 0.034, -0.236], [0.034, 12.08, 0.026], [-0.236, 0.026, 12.406]], "sites_fractional": [["O", 0.1892, 0.4512, 0.2543], ["La", 0.4038, 0.5061, 0.2458], ["La", 0.0383, 0.4403, 0.0903], ["O", 0.8099, 0.4305, 0.2288], ["La", 0.8101, 0.6027, 0.6348], ["O", 0.0193, 0.5466, 0.9245], ["O", 0.6521, 0.2088, 0.2187], ["La", 0.4234, 0.1945, 0.7885], ["O", 0.752, 0.9961, 0.5488], ["O", 0.8264, 0.4262, 0.7547], ["La", 0.6584, 0.0848, 0.9317], ["O", 0.8421, 0.7555, 0.7676], ["O", 0.1372, 0.6221, 0.4237], ["O", 0.2735, 0.1787, 0.3398], ["Mg", 0.1652, 0.6088, 0.2721], ["La", 0.3577, 0.9392, 0.6031], ["O", 0.0456, 0.124, 0.9238], ["O", 0.0998, 0.8137, 0.8976], ["La", 0.7991, 0.3123, 0.3848], ["O", 0.0031, 0.5964, 0.6448], ["O", 0.3258, 0.0128, 0.7716], ["La", 0.4387, 0.8328, 0.2456], ["O", 0.3814, 0.3925, 0.4276], ["Mg", 0.7639, 0.729, 0.9005], ["O", 0.4241, 0.1052, 0.5111], ["O", 0.1485, 0.1001, 0.5684], ["O", 0.5265, 0.3037, 0.6571], ["O", 0.0104, 0.9636, 0.7141], ["O", 0.0082, 0.958, 0.1203], ["O", 0.6326, 0.8343, 0.895], ["La", 0.7506, 0.8778, 0.3901], ["Mg", 0.8633, 0.5041, 0.8928], ["La", 0.5254, 0.6234, 0.991], ["O", 0.585, 0.2747, 0.9133], ["O", 0.0886, 0.245, 0.1408], ["O", 0.575, 0.487, 0.1272], ["O", 0.8097, 0.2257, 0.5734], ["La", 0.3733, 0.6498, 0.7225], ["O", 0.3591, 0.6178, 0.5345], ["La", 0.6981, 0.5987, 0.2561], ["Mg", 0.6799, 0.8573, 0.0822], ["O", 0.3174, 0.185, 0.9456], ["O", 0.805, 0.1577, 0.0357], ["O", 0.3466, 0.5546, 0.0616], ["La", 0.0688, 0.7666, 0.7149], ["La", 0.8914, 0.2304, 0.8674], ["O", 0.3301, 0.8802, 0.4128], ["Mg", 0.6174, 0.0506, 0.1939], ["La", 0.7041, 0.3405, 0.0901], ["La", 0.9342, 0.1143, 0.1817], ["O", 0.8399, 0.7292, 0.3102], ["La", 0.9507, 0.7871, 0.1725], ["Mg", 0.8904, 0.3495, 0.6318], ["O", 0.9081, 0.1434, 0.3693], ["La", 0.9413, 0.0853, 0.5558], ["O", 0.4956, 0.8105, 0.6712], ["O", 0.0773, 0.6438, 0.141], ["La", 0.3718, 0.3711, 0.9912], ["Mg", 0.2625, 0.5047, 0.4685], ["O", 0.8085, 0.0452, 0.8284], ["O", 0.48, 0.0291, 0.2826], ["O", 0.5858, 0.7879, 0.3548], ["O", 0.3765, 0.7421, 0.9062], ["La", 0.6201, 0.1531, 0.5779], ["La", 0.541, 0.6851, 0.5042], ["O", 0.7497, 0.9495, 0.211], ["O", 0.0062, 0.2633, 0.7185], ["La", 0.1865, 0.6562, 0.9706], ["O", 0.6062, 0.5326, 0.6161], ["La", 0.2588, 0.2516, 0.5229], ["La", 0.9589, 0.9392, 0.9218], ["Mg", 0.2551, 0.7355, 0.4617], ["La", 0.6168, 0.4263, 0.7778], ["La", 0.7026, 0.8879, 0.7029], ["La", 0.477, 0.2308, 0.3119], ["O", 0.2595, 0.2735, 0.7184], ["O", 0.8705, 0.3766, 0.9908], ["O", 0.5598, 0.9786, 0.0571], ["Mg", 0.3461, 0.0377, 0.3774], ["La", 0.1275, 0.4315, 0.7566], ["O", 0.7114, 0.5758, 0.905], ["O", 0.8838, 0.4499, 0.5054], ["La", 0.1472, 0.1039, 0.7585], ["O", 0.2039, 0.6071, 0.7866], ["O", 0.6145, 0.2913, 0.4408], ["O", 0.566, 0.0513, 0.7508], ["O", 0.7245, 0.7573, 0.552], ["La", 0.4484, 0.9075, 0.8907], ["Mg", 0.5345, 0.4189, 0.507], ["O", 0.2331, 0.7921, 0.6177], ["O", 0.8305, 0.8031, 0.0259], ["O", 0.5836, 0.735, 0.1367], ["Mg", 0.0352, 0.5275, 0.5064], ["O", 0.372, 0.3228, 0.1729], ["O", 0.5752, 0.5358, 0.3786], ["Mg", 0.164, 0.2096, 0.0035], ["Mg", 0.2177, 0.2914, 0.2381], ["O", 0.1715, 0.3714, 0.9578], ["O", 0.3216, 0.6794, 0.2887], ["O", 0.1568, 0.4216, 0.5562], ["O", 0.4527, 0.5005, 0.8468]]}, "run_times": ["r²SCAN and HSE06 on the channel's crystal in our DFT code (8 atoms): 8 s on 16 vCPUs (Intel Xeon).", "melt, quench and vibrations of the glass with PET-MAD, 6 runs (101 atoms): 1,826 to 1,907 s each on 4 vCPUs (AMD EPYC).", "r²SCAN relaxation of the glass in our DFT code, 6 runs (101 atoms): 114 to 884 s each on 16 vCPUs (AMD EPYC, Intel Xeon).", "levels of the glass in our DFT code, once with HSE06 and twice with dielectric-dependent PBE0, 6 runs (101 atoms): 288 to 979 s each on 16 vCPUs (AMD EPYC, Intel Xeon).", "melt and quench of the insulator on the channel with PET-MAD, 10 runs (274 atoms): 724 to 2,111 s each on 16 vCPUs (AMD EPYC, Intel Xeon).", "r²SCAN relaxation of the stack in our DFT code, 10 runs (370 atoms): 243 to 831 s each on 16 vCPUs (AMD EPYC, Intel Xeon)."]}